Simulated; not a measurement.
{"formula": "Sc12Co5Sb", "space_group": "Immm", "property": "Bader charges", "method": {"name": "r²SCAN, with Bader's analysis of the density", "program": "our DFT code", "known_error": "In our tests on over 100 crystals, our DFT code's and VASP's mean charges of an element differed by 0.01 e in the median, and by about 0.3 e at most, in perchlorates, where our DFT code's match a calculation with all the electrons."}, "notes": ["Sites are numbered by element in the order of the structure's list, and are given only where an element's atoms differ by 0.05 e or more.", "A Bader charge is not an oxidation state: in a salt it's usually smaller, and in an alloy it also counts how the atoms share the space.", "Our own script averages the atoms' charges, and gives any maximum of the density on a bond between two like atoms of a non-metal or metalloid to those atoms.", "Electrons between the atoms, as in an electride, count as an atom's unless the density has a maximum there.", "The values leave out spin–orbit coupling.", "The remaining notes are on the crystal's structure and ground state.", "r²SCAN can give a metal moments that are too large, or that the real one lacks, and can choose the wrong order."], "caution": "Some of these results are doubtful; see the notes after them.", "values": {"mean_charges_e": {"Sc": null, "Co": -2.24, "Sb": -2.17}, "charges_of_unlike_sites_e": {"Co1": -2.69, "Co2": -2.11, "Co3": -2.15}, "mean_basin_volumes_Å3": {"Sc": 14.0, "Co": 26.1, "Sb": 40.8}, "electrons_outside_the_atoms_per_formula_unit": null}, "structure": {"cell": {"a": 8.738, "b": 8.761, "c": 9.154}, "sites": [["Sc", "8l", 0, 0.201, 0.219], ["Sc", "8m", 0.3033, 0, 0.3123], ["Sc", "8n", 0.2781, 0.1829, 0], ["Co", "2a", 0, 0, 0], ["Co", "4g", 0, 0.3681, 0], ["Co", "4j", 0.5, 0, 0.117], ["Sb", "2c", 0.5, 0.5, 0]], "relaxed_in": "r²SCAN", "starting_structure": "a calculated one from the Alexandria database"}, "ground_state": {"method": "r²SCAN", "program": "our DFT code", "energy_above_hull_meV_per_atom": 0, "magnetic_order": "ferrimagnetic", "kind_of_order_is_decided_in_this_method": false}, "notes_on_the_results": {"notes": ["The density has maxima away from the nuclei, whose 1.30 electrons per formula unit belong to no atom.", "Some are so faint that a small change of the density could remove them. Sc has +1.22 e with them and about +1.11 without, so its charge is not settled.", "The basins leave out 3% of the cell, where the density is under 0.001 electrons per bohr³ or belongs to no atom."]}, "run_times": {"this_property": ["Our DFT code, r²SCAN single point with Bader charges (36 atoms, 128 k-points, spin-polarised): 23 min on 32 vCPUs (Intel Xeon)."]}}